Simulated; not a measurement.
{"formula": "Pb2MnAlO2(BO3)2", "space_group": "P2_1/c", "property": "magnetic ground state among collinear orders", "method": {"name": "r²SCAN+U (U = 1.7 eV on Mn)", "program": "dft", "known_error": "On oxides and halides with a U in our tests, it told rightly whether a magnet has a net moment or is an antiferromagnet in 158 of 184, missed measured ordered moments by 0.3 μB on average, and gave an order to 10 of 11 that really have none. Its competing phases and elements may have used any of our builds. Put on one zero, their energies agreed within 0.13 meV per atom in nine of ten, but about one magnetic run in fifty ended in another state."}, "notes": ["The moments are spins alone, and a site's is that within a sphere whose radius is about 0.4 of its atom's shortest bond.", "A label such as O4 counts that element's sites, in the structure's order.", "The values with spin–orbit coupling rest on a further run, with no atom moved and the spins started along c. All the others leave it out.", "In our tests on oxides, the gap in r²SCAN with a U missed measured ones by 0.5 eV on average, and was about as often too wide as too narrow."], "caution": "Some of these results are doubtful; see the notes after them.", "structure": {"cell": {"a": 5.922, "b": 6.993, "c": 9.924, "beta": 124.27}, "sites": [["Pb", "4e", 0.094, 0.0668, 0.3593], ["Mn", "2a", 0, 0, 0], ["Al", "2b", 0.5, 0, 0], ["B", "4e", 0.5025, 0.7195, 0.2377], ["O", "4e", 0.1484, 0.098, 0.8897], ["O", "4e", 0.2242, 0.1694, 0.1868], ["O", "4e", 0.3685, 0.6653, 0.3092], ["O", "4e", 0.3753, 0.6825, 0.5941]], "relaxed_in": "r²SCAN+U (U = 1.7 eV on Mn)", "starting_structure": "a calculated one from the Materials Project"}, "values": {"magnetic_order": "ferromagnetic", "kind_of_order_is_decided_in_this_method": true, "net_moment_μB_per_formula_unit": 4.0, "magnetisation_T": 0.27, "site_moments_μB": {"Mn": 3.3, "O4": 0.03}, "with_spin_orbit": {"sizes_of_spin_moments_μB": {"Mn": 3.3}, "net_spin_moment_μB_per_formula_unit": 4.0}, "without_it_on_the_same_k_points": {"sizes_of_spin_moments_μB": {"Mn": 3.3}, "net_spin_moment_μB_per_formula_unit": 4.0}, "list_of_orders": [{"order": "parallel spins", "energy_meV_per_magnetic_atom": 0}, {"order": "spins opposed in half of the Mn–Mn pairs at 5.92 Å, half at 6.07 Å and none at 6.99 Å", "energy_meV_per_magnetic_atom": 1.2}, {"order": "spins opposed in all of the Mn–Mn pairs at 5.92 Å, all at 6.07 Å and none at 6.99 Å", "energy_meV_per_magnetic_atom": 2.6}, {"order": "spins opposed in none of the Mn–Mn pairs at 5.92 Å, half at 6.07 Å and none at 6.99 Å", "energy_meV_per_magnetic_atom": 4.0}]}, "ground_state": {"method": "r²SCAN+U", "program": "dft", "energy_above_hull_meV_per_atom": 0}, "notes_on_the_results": {"notes": ["By their coarse meshes of k-points, the list's energies can be several meV off.", "This is the lowest state found from nine collinear starts. The list's distances and energies, per Mn, are from rougher runs with fewer k-points, on the structure relaxed from parallel spins. With the full k-points, and relaxed only where that promised a gain, the best other state of short period (spins opposed in all of the pairs at 5.92 Å, all at 6.07 Å and none at 6.99 Å) lies 2.6 meV per Mn higher. An order that turns over less often, as with two layers up and two down, or unevenly, as with one spin in four, lies closer to parallel spins, at +1.2 meV per Mn with the full k-points, but isn't counted as the best other state. The list leaves out further states, from +4.0 up.", "The electrons with a U may settle in several states, and this is the lowest that a search found in this cell."]}}